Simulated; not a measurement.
{"formula": "LiBaSb", "space_group": "P6_3/mmc", "property": "Seebeck coefficient against doping and temperature", "of": {"carriers": "electrons"}, "method": {"name": "Boltzmann equation at a constant relaxation time, on HSE06's bands with spin–orbit coupling, as our own script fitted them to its levels and r²SCAN's", "program": "The DFT code and BoltzTraP2 26.3.1", "known_error": "In our tests on 16 doped crystals with gaps under 1 eV in r²SCAN, it missed 66 measured coefficients by 20 μV/K in the median, and nine in ten by under 70. Our checks add no k-points between the lines that a note describes, so a value can occasionally be off by several times what they show, above all where many bands cross near an edge, as in a supercell."}, "notes": ["Each mass is that of one parabolic band with as many electrons and the same conductivity or Seebeck coefficient. Those are of the electrons alone, and count the undoped crystal's own among them.", "The values without an axis are for grains of all orientations side by side.", "While one sign of carrier conducts, the coefficient depends on how the relaxation time changes with energy, and not on its length. The second set of values has scattering in proportion to the density of states, which in doped crystals missed measurements by more, nearly always falling short, and sometimes had the wrong sign.", "The highest power factor is sought among the dopings of 10¹⁷ to 10²¹ per cm³ that give the coefficient the carriers' own sign, and leave the Fermi level within 0.5 eV of the gap.", "Doping only moves the Fermi level in the static crystal's bands, which is crude at 10²¹ per cm³. Phonon drag and polarons are left out, and whether the crystal can be so doped or so heated isn't calculated.", "The remaining notes are on the crystal's structure and ground state.", "Without spin–orbit coupling, a narrow gap in r²SCAN+rVV10 of a compound of Sb, Te, Hg or Tl can be too wide as well as too narrow.", "With spin–orbit coupling a gap in r²SCAN+rVV10 is usually too narrow, so it needn't be nearer the real one than the gap without."], "caution": "Some of these results are doubtful; see the notes after them.", "values": {"net_doping_per_cm3": [1e+18, 1e+19, 1e+20, 1e+21], "seebeck_coefficient_microvolt_per_K": {"300 K": [-500, -305, -130, -42], "600 K": [-598, -401, -213, -80], "900 K": [-640, -463, -271, -116]}, "seebeck_coefficient_with_scattering_by_density_of_states_microvolt_per_K": {"300 K": [-451, -256, -88, -3], "600 K": [-536, -339, -152, -14], "900 K": [-525, -390, -198, -36]}, "seebeck_coefficient_by_axis_microvolt_per_K": {"a": {"300 K": [-501, -305, -130, -39], "600 K": [-597, -399, -211, -76], "900 K": [-642, -460, -267, -110]}, "c": {"300 K": [-499, -303, -129, -55], "600 K": [-605, -408, -222, -99], "900 K": [-635, -481, -290, -136]}}, "conductivity_over_relaxation_time_1e18_per_ohm_m_s": {"300 K": [0.075, 0.74, 7.1, 55], "600 K": [0.068, 0.68, 6.6, 51], "900 K": [0.061, 0.6, 5.8, 46]}, "conductivity_over_relaxation_time_by_axis_1e18_per_ohm_m_s": {"a": {"300 K": [0.094, 0.94, 9.0, 67], "600 K": [0.086, 0.86, 8.3, 62], "900 K": [0.076, 0.75, 7.2, 56]}, "c": {"300 K": [0.035, 0.35, 3.3, 30], "600 K": [0.032, 0.32, 3.1, 29], "900 K": [0.031, 0.3, 2.9, 27]}}, "undoped_seebeck_coefficient_microvolt_per_K": {"600 K": -1, "900 K": -16}, "undoped_seebeck_coefficient_with_scattering_by_density_of_states_microvolt_per_K": {"600 K": 556, "900 K": 375}, "undoped_seebeck_coefficient_by_axis_microvolt_per_K": {"a": {"600 K": -159, "900 K": -118}, "c": {"600 K": 424, "900 K": 261}}, "undoped_conductivity_over_relaxation_time_1e18_per_ohm_m_s": {"600 K": 0.00025, "900 K": 0.014}, "undoped_conductivity_over_relaxation_time_by_axis_1e18_per_ohm_m_s": {"a": {"600 K": 0.00028, "900 K": 0.015}, "c": {"600 K": 0.0002, "900 K": 0.011}}, "undoped_carriers_of_each_sign_per_cm3": {"600 K": 1800000000000000.0, "900 K": 1.1e+17}, "fermi_level_above_the_conduction_band_bottom_eV": {"300 K": [-0.09, -0.02, 0.06, 0.28], "600 K": [-0.23, -0.11, 0.03, 0.26], "900 K": [-0.4, -0.22, -0.03, 0.23]}, "conductivity_mass_in_electron_masses": {"300 K": [0.38, 0.38, 0.4, 0.51], "600 K": [0.41, 0.42, 0.43, 0.55], "900 K": [0.47, 0.47, 0.49, 0.61]}, "seebeck_mass_in_electron_masses": {"300 K": [1.1, 1.1, 1.1, 1.4], "600 K": [1.1, 1.1, 1.2, 1.4], "900 K": [1.2, 1.2, 1.2, 1.4]}, "highest_power_factor_over_relaxation_time_1e10_W_per_m_K2_s": {"300 K": 12, "600 K": 35, "900 K": 63}, "doping_at_that_power_factor_per_cm3": {"300 K": 1e+20, "600 K": 4e+20, "900 K": 7e+20}, "seebeck_coefficient_at_that_power_factor_microvolt_per_K": {"300 K": -132, "600 K": -118, "900 K": -139}, "gap_of_these_bands_eV": 1.04}, "structure": {"cell": {"a": 4.905, "c": 9.107}, "sites": [["Li", "2c", "1/3", "2/3", 0.25], ["Ba", "2a", 0, 0, 0], ["Sb", "2d", "1/3", "2/3", 0.75]], "relaxed_in": "r²SCAN+rVV10", "starting_structure": "a measured one from the Crystallography Open Database"}, "ground_state": {"method": "r²SCAN+rVV10", "program": "dft", "energy_above_hull_meV_per_atom": 0, "magnetic_order": "none"}, "notes_on_the_results": {"notes": ["The bands are r²SCAN's, corrected by a fit to HSE06's own levels at 40 k-points. Near the edges the fit misses a point that is left out of it by about 1 meV, on average.", "The bands have a gap of 1.04 eV, against a gap of 0.88 eV in r²SCAN with spin–orbit coupling.", "Within 0.3 eV of their bottom, the conduction bands have minima at M (3 valleys) and at Γ (one valley, 0.19 eV higher). Valleys with a barrier of under 15 meV between them count as one. Where two bands cross, the interpolation can make the crossing look like a valley.", "The sums count the calculated bands' states within 1.2 eV of the band edges, with BoltzTraP2's limit on the Fermi function's argument (fd._FD_XMAX) set to 60. For the second set, our script finds the mean squared velocity at each energy in bins of 0.005 meV, on up to eight randomly shifted k-meshes.", "BoltzTraP2 interpolated the bands from 333 k-points that symmetry leaves distinct, and misses further points near the edges by about 1 meV. The crystal's lattice planes lie up to 9.1 Å apart, so each k-point near a band edge was put on a line of 16 across the zone, at right angles to those planes. As a check, the sums were repeated with lines of half as many, and with a Fourier series that is smoother from one line to the next, each time with other random shifts. That changes the given tables of Seebeck coefficients and conductivities by 1% or less, with a coefficient's size taken as at least 86 μV/K and at most 500.", "The undoped crystal's own electrons and holes change the coefficient by 10 μV/K or more up to 10¹⁸ per cm³ at 900 K, and the second set's often at heavier doping and lower temperature too. Those values hang on the gap, and on giving electrons and holes the same relaxation time.", "The undoped values hang on the gap, and the coefficient above all on the assumption that electrons and holes have the same relaxation time. At 600 and 900 K the two sets disagree even in its sign, so the bands alone don't settle it. At 600 K they hold only for a perfect crystal, since a real one's defects can outnumber so few carriers. At 300 K so few carriers cross the gap that they aren't given."]}, "run_times": {"this_property": ["r²SCAN single point, 2 runs (6 atoms): 5 s (75 k-points) and 8 s (256 k-points) on 4 vCPUs (AMD EPYC).", "r²SCAN single point with band energies, 2 runs (6 atoms, 75 k-points): 7 s (bands at 56 k-points) and 10 s (bands at 18 k-points) on 4 vCPUs (AMD EPYC).", "r²SCAN+SOC single point with band energies, 3 runs (6 atoms, 75 k-points): from 7 s (bands at 30 k-points) to 12 s (bands at 77 k-points) on 16 vCPUs (AMD EPYC), summing to 27 s.", "r²SCAN+SOC single point with band energies (6 atoms, 75 k-points, bands at 10 k-points): 17 s on 4 vCPUs (AMD EPYC).", "Gaussian-process model of a hybrid's correction to the bands, 3 runs: 1 s each on 4 vCPUs, summing to 3 s.", "HSE06+SOC single point with band energies, 2 runs (6 atoms, 75 k-points, light settings): 81 s (bands at 12 k-points) and 1.7 min (bands at 18 k-points) on 16 vCPUs (AMD EPYC).", "r²SCAN+SOC single point with band energies (6 atoms, 75 k-points, bands at 193 k-points): 25 s on 16 vCPUs (Intel Xeon).", "BoltzTraP2, band interpolation and Boltzmann transport, 3 runs (6 atoms, 7 bands): from 8 s (333 irreducible k-points) to 10 s (285 irreducible k-points) on 4 vCPUs (AMD EPYC), summing to 26 s.", "BoltzTraP2, band interpolation and search for valleys (6 atoms, 7 bands, 146 irreducible k-points): 3 s on 4 vCPUs (AMD EPYC).", "Together these used 68 vCPU-minutes."]}}